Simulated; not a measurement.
{"material": "P6₄22 TaSi₂(10-11) on P-6m2 WC(10-10)", "family": "joints between two conductors", "design": {"substrate": "WC", "film": "TaSi2", "fit": 1}, "method": "One abrupt interface between two stoichiometric slabs in vacuum, at 0 K, with the film strained to the substrate. Indices are on the axes of each space group's standard setting. Each crystal was relaxed beforehand in r²SCAN+rVV10 in VASP. The learned potential PET-MAD ranked its faces and endings, and with D3 chose the arrangement, and but for magnetic metals and some other magnets set the film's thinning and inner displacements and each slab's far face, which DFT holds as they are. r²SCAN+rVV10 in our DFT code (PAW, 480 eV, dipole correction) relaxed up to 6 Å on each side of the interface, and the same atoms of each slab alone, for up to three pairs of endings. The values are those of the pair with the highest work of separation less the cost of its two cuts, which is the potential's less what the bare slabs gain in DFT.", "check_against_measurements": {"summary": "The works were compared with published values for 30 pairs. The 6 pairs of solid elements, whose values rest on estimated surface energies, were 0.27 J/m² off (root mean square), but the 24 of a metal on a carbide, nitride or boride, mostly measured as liquid drops and then raised by 28% (the median by which the solid metals' calculated surface energies exceed their liquids' measured surface tensions), were 1.3 J/m² too high on average, and their differences hardly beat predicting none (1.15 against 1.26 J/m²). The work functions of 41 faces, nearly all of elements, were 0.31 eV off, and 0.11 eV too low on average. Works between other compounds, and the distance, are unchecked. About a fifth of the library was added after this comparison: most of its magnets, ordered alloys and semimetals, every crystal of over 24 atoms, and those with Pr, Nd or a noble gas.", "properties": {"work of separation": {"bar": "missed, with an error in a change of 1.18 J/m², against a bar of 0.45 and 1.44 for predicting no change", "least_change_taken_as_resolved": "1.45 J/m²"}, "contact potential": {"bar": "missed, with an error in a change of 0.41 eV, against a bar of 0.30 and 0.82 for predicting no change", "least_change_taken_as_resolved": "0.45 eV"}}}, "warnings": ["Nothing tests how far the two crystals would react in time, or whether this interface could be grown. Other faces, endings or oxygen contents can give very different values."], "substrate": {"formula": "WC", "space_group": "P-6m2", "lattice_lengths_A": [2.905, 2.905, 2.833], "face": "(10-10)", "cells_in_the_ending": 1, "outer_planes_before_relaxing": "C, W at 0.8 Å, C at 2.5 Å", "on_the_relaxed_bare_face": "each element's outermost atom lies at a depth of 0.0 Å for C and 0.6 Å for W", "bare_work_function_eV": 5.5}, "film": {"formula": "TaSi2", "space_group": "P6_422", "lattice_lengths_A": [4.767, 4.767, 6.553], "face": "(10-11)", "cells_in_the_ending": 1, "outer_planes_before_relaxing": "Si, TaSi at 0.5 Å, Ta at 1.1 Å, TaSi at 1.7 Å", "on_the_relaxed_bare_face": "each element's outermost atom lies at a depth of 0.0 Å for Si and 0.6 Å for Ta", "note": "The lattice lengths are the unstrained crystal's, and the bare levels the strained film's.", "bare_work_function_eV": 4.66}, "fit": "2 cells of TaSi₂(10-11) on 9 of WC(10-10), with [2-1-1-3] along [0001], in 74.1 Å² and 162 atoms; the film is strained by +4.9% and −4.4% in the plane and −0.2% along its normal", "values": {"work_of_separation_J_per_m2": 4.09, "shortest_distance_across_A": 1.89, "contact_potential_eV": -0.84}, "standard_errors": {}, "definitions": {"work_of_separation_J_per_m2": "The energy to part the interface into two relaxed slabs, with the film still strained.", "shortest_distance_across_A": "The shortest distance between an atom of the substrate and one of the film.", "contact_potential_eV": "The film's work function less the substrate's, on the bare faces that join."}, "search": ["the learned potential PET-MAD, with D3's dispersion, relaxed 30 placings of 3 pairs of endings, and has a work of separation of 4.03 J/m² for this one", "WC ends, before relaxing and in one cell of its face, in C, W at 0.8 Å, C at 2.5 Å", "TaSi₂ ends, before relaxing and in one cell of its face, in Si, TaSi at 0.5 Å, Ta at 1.1 Å, TaSi at 1.7 Å", "TaSi₂ is chiral, and the search may have laid it in either hand"], "other_endings": ["in the same DFT with TaSi₂ ending in Si, Si at 0.7 Å, TaSi at 1.2 Å, Ta at 1.8 Å (the cut goes through a plane of Si₂, and leaves it partly filled, with Si), which ranks 0.40 J/m² behind: contact potential −0.77 eV and work of separation 3.57 J/m², with a bare work function of 4.74 eV for TaSi₂ and Si–C nearest across (its joined cell's furthest atom, of Si, moved 0.54 Å)", "in the same DFT with TaSi₂ ending in Si₂, Si at 0.7 Å, TaSi at 1.2 Å, Ta at 1.8 Å, which ranks 0.41 J/m² behind: contact potential −0.49 eV and work of separation 3.66 J/m², with a bare work function of 5.02 eV for TaSi₂ and Si–C nearest across (its joined cell's furthest atom, of Si, moved 0.29 Å)"], "bonding": "shortest distance across 1.89 Å (Si–C, the film's atom first); contacts within 1.17 times their covalent radii and 0.7 Å of both atoms' shortest: Si–C 9.5 per nm² at 1.89–2.10 Å, Ta–C 10.8 per nm² at 2.11–2.64 Å, Si–W 4.1 per nm² at 2.51–2.59 Å, Ta–W 2.7 per nm² at 2.77–3.00 Å", "structure": {"cell_A": [[-8.499, 0.0, 0.0], [-2.833, -8.715, 0.0], [0.0, 0.0, 38.4]], "symbols": "W C W C W C W C W C W C W C W C W C W C W C W C W C W C W C W C W C W C W C W C W C W C W C W C W C W C W C W C W C W C W C W C W C W C W C W C W C W C W C W C W C W C W C W C W C Si Si Si Si Ta Ta Ta Si Si Si Si Si Si Ta Ta Ta Si Si Si Si Si Si Ta Ta Ta Si Si Si Si Si Si Ta Ta Ta Si Si Si Si Si Si Ta Ta Ta Si Si Si Si Si Si Ta Ta Ta Si Si Si Si Si Si Ta Ta Ta Si Si Si Si Si Si Ta Ta Ta Si Si", "substrate_atoms": 90, "positions_from_the_learned_potential_A": [[-8.5, -5.81, 6.68], [-7.09, -4.36, 7.41], [-8.5, -4.36, 9.11], [-7.09, -5.81, 9.97], [-8.5, -5.81, 11.64], [-7.08, -4.36, 12.48], [-8.49, -4.36, 14.15], [-7.07, -5.8, 15.01], [-8.49, -5.78, 16.66], [-7.07, -4.36, 17.49], [-8.5, -2.91, 6.68], [-7.09, -1.45, 7.41], [-8.5, -1.45, 9.11], [-7.09, -2.9, 9.97], [-8.5, -2.9, 11.64], [-7.08, -1.45, 12.48], [-8.49, -1.45, 14.15], [-7.07, -2.91, 14.99], [-8.52, -2.88, 16.62], [-7.06, -1.45, 17.47], [-5.67, -5.81, 6.68], [-4.25, -4.36, 7.41], [-5.67, -4.36, 9.11], [-4.25, -5.81, 9.97], [-5.67, -5.81, 11.64], [-4.25, -4.36, 12.48], [-5.66, -4.36, 14.17], [-4.24, -5.8, 15.02], [-5.66, -5.77, 16.72], [-4.22, -4.35, 17.61], [-5.67, -2.91, 6.68], [-4.25, -1.45, 7.41], [-5.67, -1.45, 9.11], [-4.25, -2.9, 9.97], [-5.67, -2.9, 11.64], [-4.25, -1.45, 12.48], [-5.66, -1.45, 14.16], [-4.26, -2.9, 14.99], [-5.65, -2.9, 16.69], [-4.28, -1.45, 17.54], [-5.67, -0.0, 6.68], [-7.09, -7.26, 7.41], [-8.5, -7.26, 9.11], [-4.25, -0.0, 9.97], [-8.5, -8.71, 11.64], [-7.08, -7.26, 12.48], [-8.49, -7.26, 14.17], [-4.24, -0.0, 15.03], [-5.65, -0.03, 16.68], [-7.07, -7.19, 17.53], [-2.84, -5.81, 6.68], [-1.42, -4.36, 7.41], [-2.83, -4.36, 9.11], [-9.92, -5.81, 9.97], [-2.83, -5.81, 11.64], [-1.42, -4.36, 12.48], [-2.84, -4.36, 14.15], [-9.92, -5.81, 14.99], [-2.84, -5.79, 16.72], [-1.41, -4.34, 17.33], [-2.84, -2.91, 6.68], [-1.42, -1.45, 7.41], [-2.83, -1.45, 9.11], [-1.42, -2.9, 9.97], [-2.83, -2.9, 11.64], [-1.42, -1.45, 12.48], [-2.84, -1.45, 14.16], [-1.42, -2.9, 14.95], [-2.82, -2.91, 16.64], [-1.43, -1.5, 17.57], [-2.84, -0.0, 6.68], [-4.25, -7.26, 7.41], [-5.67, -7.26, 9.11], [-1.42, -0.0, 9.97], [-5.67, -8.71, 11.64], [-4.25, -7.26, 12.48], [-5.66, -7.26, 14.18], [-1.44, -0.01, 15.01], [-2.83, -0.03, 16.77], [-4.21, -7.29, 17.47], [-0.0, -0.0, 6.68], [-9.92, -7.26, 7.41], [-2.83, -7.26, 9.11], [-7.09, -0.0, 9.97], [-2.83, -8.71, 11.64], [-9.92, -7.26, 12.48], [-2.83, -7.26, 14.17], [-7.07, -0.01, 14.98], [-8.51, -0.04, 16.63], [-9.96, -7.28, 17.42], [-5.08, -7.4, 31.72], [-2.68, -7.84, 31.72], [-8.44, -7.57, 31.06], [-1.05, -1.27, 30.67], [-5.07, -4.94, 30.58], [-8.48, -5.14, 30.03], [-3.96, -7.55, 29.34], [-6.57, -6.89, 29.46], [-9.84, -7.11, 28.92], [-6.54, -4.44, 28.34], [-2.57, -0.75, 28.23], [-8.5, -0.4, 27.64], [-5.42, -7.18, 27.12], [-8.01, -6.45, 27.1], [-2.85, -6.7, 26.55], [-5.47, -4.75, 25.97], [-8.09, -4.1, 25.93], [-4.26, -8.68, 25.43], [-9.46, -6.0, 24.85], [-6.91, -6.67, 24.76], [-4.36, -6.28, 24.16], [-6.91, -4.38, 23.69], [-10.92, -8.0, 23.67], [-5.75, -8.26, 23.08], [-8.34, -6.31, 22.49], [-1.08, -1.29, 22.53], [-5.73, -5.87, 21.94], [-3.89, -7.53, 21.47], [-8.32, -3.85, 21.33], [-7.21, -7.9, 20.75], [-8.38, -1.43, 20.37], [-2.43, -0.86, 20.14], [-7.22, -5.5, 19.5], [-2.78, -7.74, 19.2], [-5.39, -7.25, 19.05], [-8.71, -7.39, 18.85], [-3.67, -3.04, 31.72], [-1.27, -3.48, 31.72], [-7.02, -3.21, 31.06], [-2.47, -5.62, 30.67], [-3.65, -0.58, 30.58], [-7.06, -0.78, 30.03], [-2.55, -3.19, 29.34], [-5.15, -2.54, 29.46], [-8.42, -2.76, 28.92], [-5.12, -0.09, 28.34], [-3.98, -5.11, 28.23], [-9.91, -4.75, 27.64], [-4.01, -2.83, 27.12], [-6.59, -2.1, 27.1], [-1.43, -2.34, 26.55], [-4.05, -0.39, 25.97], [-9.51, -8.45, 25.93], [-2.85, -4.32, 25.43], [-8.05, -1.64, 24.85], [-5.5, -2.31, 24.76], [-2.94, -1.93, 24.16], [-5.49, -0.02, 23.69], [-9.5, -3.65, 23.67], [-4.34, -3.9, 23.06], [-6.92, -1.95, 22.49], [-2.49, -5.64, 22.51], [-4.29, -1.51, 21.95], [-2.48, -3.18, 21.46], [-9.72, -8.21, 21.33], [-5.79, -3.51, 20.73], [-9.82, -5.8, 20.32], [-3.89, -5.21, 20.12], [-5.8, -1.15, 19.47], [-1.37, -3.32, 19.18], [-3.95, -2.89, 18.98], [-7.35, -3.0, 18.84]], "relaxed_positions_A": [[-8.5, -5.81, 6.68], [-7.09, -4.36, 7.41], [-8.5, -4.36, 9.11], [-7.09, -5.81, 9.97], [-8.5, -5.81, 11.64], [-7.08, -4.36, 12.48], [-8.5, -4.36, 14.14], [-7.07, -5.81, 15.01], [-8.5, -5.78, 16.65], [-7.07, -4.38, 17.49], [-8.5, -2.91, 6.68], [-7.09, -1.45, 7.41], [-8.5, -1.45, 9.11], [-7.09, -2.9, 9.97], [-8.5, -2.9, 11.64], [-7.08, -1.45, 12.48], [-8.5, -1.45, 14.14], [-7.07, -2.91, 14.98], [-8.53, -2.89, 16.61], [-7.05, -1.48, 17.46], [-5.67, -5.81, 6.68], [-4.25, -4.36, 7.41], [-5.67, -4.36, 9.11], [-4.25, -5.81, 9.97], [-5.67, -5.81, 11.64], [-4.25, -4.36, 12.48], [-5.66, -4.36, 14.16], [-4.25, -5.81, 15.02], [-5.66, -5.78, 16.7], [-4.24, -4.35, 17.57], [-5.67, -2.91, 6.68], [-4.25, -1.45, 7.41], [-5.67, -1.45, 9.11], [-4.25, -2.9, 9.97], [-5.67, -2.9, 11.64], [-4.25, -1.45, 12.48], [-5.66, -1.45, 14.15], [-4.26, -2.91, 14.98], [-5.65, -2.9, 16.66], [-4.3, -1.46, 17.55], [-5.67, -0.0, 6.68], [-7.09, -7.26, 7.41], [-8.5, -7.26, 9.11], [-4.25, -0.0, 9.97], [-8.5, -8.71, 11.64], [-7.08, -7.26, 12.48], [-8.5, -7.26, 14.16], [-4.24, -0.0, 15.03], [-5.66, -0.04, 16.67], [-7.08, -7.2, 17.5], [-2.84, -5.81, 6.68], [-1.42, -4.36, 7.41], [-2.83, -4.36, 9.11], [-9.92, -5.81, 9.97], [-2.83, -5.81, 11.64], [-1.42, -4.36, 12.48], [-2.84, -4.36, 14.15], [-9.92, -5.81, 14.99], [-2.84, -5.79, 16.7], [-1.43, -4.34, 17.33], [-2.84, -2.91, 6.68], [-1.42, -1.45, 7.41], [-2.83, -1.45, 9.11], [-1.42, -2.9, 9.97], [-2.83, -2.9, 11.64], [-1.42, -1.45, 12.48], [-2.84, -1.44, 14.16], [-1.43, -2.9, 14.95], [-2.82, -2.92, 16.63], [-1.45, -1.52, 17.54], [-2.84, -0.0, 6.68], [-4.25, -7.26, 7.41], [-5.67, -7.26, 9.11], [-1.42, -0.0, 9.97], [-5.67, -8.71, 11.64], [-4.25, -7.26, 12.48], [-5.67, -7.26, 14.18], [-1.43, -0.01, 15.0], [-2.83, -0.04, 16.75], [-4.21, -7.31, 17.47], [-0.0, -0.0, 6.68], [-9.92, -7.26, 7.41], [-2.83, -7.26, 9.11], [-7.09, -0.0, 9.97], [-2.83, -8.71, 11.64], [-9.92, -7.26, 12.48], [-2.84, -7.26, 14.16], [-7.08, -0.0, 14.98], [-8.51, -0.05, 16.63], [-9.97, -7.27, 17.41], [-5.0, -7.39, 31.79], [-2.6, -7.83, 31.79], [-8.36, -7.56, 31.14], [-0.97, -1.26, 30.74], [-4.98, -4.93, 30.65], [-8.4, -5.13, 30.1], [-3.88, -7.54, 29.42], [-6.49, -6.89, 29.54], [-9.75, -7.11, 29.0], [-6.45, -4.44, 28.42], [-2.48, -0.75, 28.31], [-8.41, -0.39, 27.71], [-5.34, -7.18, 27.2], [-7.93, -6.45, 27.18], [-2.77, -6.69, 26.62], [-5.39, -4.75, 26.04], [-8.01, -4.09, 26.01], [-4.18, -8.67, 25.51], [-9.38, -5.99, 24.93], [-6.83, -6.66, 24.83], [-4.28, -6.28, 24.24], [-6.86, -4.36, 23.72], [-10.84, -7.98, 23.74], [-5.73, -8.25, 23.12], [-8.3, -6.3, 22.55], [-1.0, -1.26, 22.57], [-5.71, -5.86, 21.98], [-3.82, -7.5, 21.52], [-8.35, -3.84, 21.37], [-7.18, -7.86, 20.75], [-8.38, -1.4, 20.35], [-2.41, -0.82, 20.17], [-7.22, -5.48, 19.51], [-2.8, -7.72, 19.2], [-5.37, -7.23, 19.02], [-8.71, -7.38, 18.82], [-3.58, -3.04, 31.79], [-1.18, -3.48, 31.79], [-6.94, -3.2, 31.14], [-2.38, -5.62, 30.74], [-3.57, -0.57, 30.65], [-6.98, -0.77, 30.1], [-2.46, -3.19, 29.42], [-5.07, -2.53, 29.54], [-8.34, -2.75, 29.0], [-5.04, -0.08, 28.42], [-3.9, -5.1, 28.31], [-9.83, -4.75, 27.71], [-3.92, -2.82, 27.2], [-6.51, -2.09, 27.18], [-1.35, -2.34, 26.62], [-3.97, -0.39, 26.04], [-9.42, -8.45, 26.01], [-2.77, -4.31, 25.51], [-7.96, -1.63, 24.93], [-5.41, -2.31, 24.83], [-2.86, -1.92, 24.24], [-5.44, -0.02, 23.73], [-9.43, -3.62, 23.74], [-4.31, -3.89, 23.1], [-6.87, -1.95, 22.53], [-2.42, -5.62, 22.55], [-4.27, -1.51, 21.97], [-2.4, -3.15, 21.51], [-9.72, -8.21, 21.36], [-5.77, -3.49, 20.7], [-9.81, -5.81, 20.3], [-3.87, -5.2, 20.2], [-5.8, -1.13, 19.45], [-1.4, -3.32, 19.17], [-3.97, -2.93, 18.95], [-7.36, -2.99, 18.83]], "largest_force_eV_per_A": 0.047}, "run_times": ["structure search with the learned potential PET-MAD and D3 (162 atoms): 185 s on 16 vCPUs (Intel Xeon).", "r²SCAN+rVV10 relaxation of a slab in our DFT code, 7 runs (72 to 162 atoms): 60 to 345 s each on 16 vCPUs (AMD EPYC, Intel Xeon).", "r²SCAN+rVV10 single point of a slab in our DFT code, 7 runs (72 to 162 atoms): 51 to 325 s each on 16 vCPUs (AMD EPYC)."]}